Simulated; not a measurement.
{"formula": "Sn(SO3)2", "space_group": "P2_1/c", "property": "Seebeck coefficient against doping and temperature", "of": {"carriers": "electrons"}, "method": {"name": "Boltzmann equation at a constant relaxation time, on r²SCAN's bands with spin–orbit coupling", "program": "The DFT code and BoltzTraP2 26.3.1", "known_error": "In our only tests with gaps over 1 eV in r²SCAN, on three oxides and TiCoSb, whose gaps reach 2.2 eV, it fell short of all 14 measured coefficients, typically by a third. Our checks add no k-points between the lines that a note describes, so a value can occasionally be off by several times what they show, above all where many bands cross near an edge, as in a supercell."}, "notes": ["Each mass is that of one parabolic band with as many electrons and the same conductivity or Seebeck coefficient.", "The values without an axis are for grains of all orientations side by side. In so low a symmetry the axes are the conductivity's principal ones, which are found anew at each doping and temperature.", "While one sign of carrier conducts, the coefficient depends on how the relaxation time changes with energy, and not on its length. The second set of values has scattering in proportion to the density of states, which in doped crystals missed measurements by more, nearly always falling short, and sometimes had the wrong sign.", "The highest power factor is sought among the dopings of 10¹⁷ to 10²¹ per cm³ that give the coefficient the carriers' own sign, and leave the Fermi level within 0.5 eV of the gap.", "Doping only moves the Fermi level in the static crystal's bands, which is crude at 10²¹ per cm³. Phonon drag and polarons are left out, and whether the crystal can be so doped or so heated isn't calculated.", "The remaining notes are on the crystal's structure and ground state.", "The gap in r²SCAN is typically 20 to 30% too narrow, by our tests."], "values": {"net_doping_per_cm3": [1e+18, 1e+19, 1e+20, 1e+21], "seebeck_coefficient_microvolt_per_K": {"300 K": [-542, -345, -164, -46], "600 K": [-637, -439, -247, -87], "900 K": [-689, -491, -296, -119]}, "seebeck_coefficient_with_scattering_by_density_of_states_microvolt_per_K": {"300 K": [-488, -292, -117, -31], "600 K": [-583, -386, -197, -61], "900 K": [-640, -442, -249, -88]}, "seebeck_coefficient_by_axis_microvolt_per_K": {"best conducting": {"300 K": [-545, -348, -167, -46], "600 K": [-641, -443, -251, -90], "900 K": [-693, -495, -299, -121]}, "second": {"300 K": [null, null, null, -48], "600 K": [null, null, -250, -90], "900 K": [-694, -496, -300, -123]}, "third": {"300 K": [null, null, null, null], "600 K": [null, null, null, null], "900 K": [null, null, null, null]}}, "conductivity_over_relaxation_time_1e18_per_ohm_m_s": {"300 K": [null, null, null, 29], "600 K": [0.032, 0.32, 3.1, 28], "900 K": [0.03, 0.3, 3.0, 28]}, "conductivity_over_relaxation_time_by_axis_1e18_per_ohm_m_s": {"best conducting": {"300 K": [0.05, 0.5, 5.0, 45], "600 K": [0.048, 0.48, 4.8, 45], "900 K": [0.047, 0.47, 4.6, 44]}, "second": {"300 K": [null, null, null, 35], "600 K": [null, null, 3.7, 34], "900 K": [0.036, 0.36, 3.5, 34]}, "third": {"300 K": [null, null, null, null], "600 K": [null, null, null, null], "900 K": [null, null, null, null]}}, "fermi_level_above_the_conduction_band_bottom_eV": {"300 K": [-0.1, -0.04, 0.04, 0.22], "600 K": [-0.25, -0.13, 0.0, 0.21], "900 K": [-0.43, -0.25, -0.06, 0.2]}, "conductivity_mass_in_electron_masses": {"300 K": [null, null, null, 0.98], "600 K": [0.88, 0.88, 0.9, 1.0], "900 K": [0.93, 0.93, 0.94, 1.0]}, "seebeck_mass_in_electron_masses": {"300 K": [1.5, 1.5, 1.5, 1.5], "600 K": [1.5, 1.5, 1.5, 1.5], "900 K": [1.5, 1.5, 1.5, 1.5]}, "highest_power_factor_over_relaxation_time_1e10_W_per_m_K2_s": {"300 K": null, "600 K": 25, "900 K": 41}, "doping_at_that_power_factor_per_cm3": {"300 K": null, "600 K": 4e+20, "900 K": 6e+20}, "seebeck_coefficient_at_that_power_factor_microvolt_per_K": {"300 K": null, "600 K": -144, "900 K": -151}, "gap_of_these_bands_eV": 3.39}, "structure": {"cell": {"a": 4.734, "b": 8.421, "c": 7.083, "beta": 114}, "sites": [["Sn", "2a", 0, 0, 0], ["S", "4e", 0.3432, 0.1589, 0.7092], ["O", "4e", 0.0859, 0.0769, 0.7522], ["O", "4e", 0.2746, 0.1619, 0.2107], ["O", "4e", 0.3693, 0.6511, 0.581]], "relaxed_in": "r²SCAN", "starting_structure": "a guess, made by putting other elements into another crystal's structure, and relaxing or resizing it with learned potentials"}, "ground_state": {"method": "r²SCAN", "program": "dft", "energy_above_hull_meV_per_atom": 53, "magnetic_order": "none"}, "notes_on_the_results": {"notes": ["The bands have a gap of 3.39 eV, against a gap of 3.39 eV without spin–orbit coupling.", "Within 0.3 eV of their bottom, the conduction bands have minima at a point near k = (0.29, 0, −0.6) (2 valleys). Here k is in the reciprocal axes of the conventional cell. Valleys with a barrier of under 15 meV between them count as one. Where two bands cross, the interpolation can make the crossing look like a valley.", "The sums count the calculated bands' states within 1.2 eV of the band edges, with BoltzTraP2's limit on the Fermi function's argument (fd._FD_XMAX) set to 60. For the second set, our script finds the mean squared velocity at each energy in bins of 0.005 meV, on up to eight randomly shifted k-meshes.", "BoltzTraP2 interpolated the bands from 887 k-points that symmetry leaves distinct, and misses further points near the edges by about 1 meV. The crystal's lattice planes lie up to 8.4 Å apart, so each k-point near a band edge was put on a line of 12 across the zone, at right angles to those planes. As a check, the sums were repeated with lines of half as many, and with a Fourier series that is smoother from one line to the next, each time with other random shifts. That changes the given tables of Seebeck coefficients and conductivities by 5% or less, with a coefficient's size taken as at least 86 μV/K and at most 500. Any that it changes by over 5%, or doesn't give, is null, as is an axis's coefficient wherever its conductivity is. So is any mass or power factor that rests on one, or itself changes by over 10%, or whose best doping isn't settled."]}, "run_times": {"this_property": ["r²SCAN+SOC single point with band energies, 3 runs (18 atoms, 40 k-points): from 37 s (bands at 113 k-points) to 87 s (bands at 192 k-points) on 16 vCPUs (Intel Xeon), summing to 2.8 min.", "r²SCAN+SOC single point with band energies, 3 runs (18 atoms, 40 k-points, bands at 192 k-points): 1.8 to 2.5 min each on 16 vCPUs (Intel Xeon), summing to 6.4 min.", "BoltzTraP2, band interpolation and Boltzmann transport, 3 runs (18 atoms, 8 bands): from 20 s to 23 s (both of those: 887 irreducible k-points) on 4 vCPUs (Intel Xeon), summing to 65 s.", "BoltzTraP2, band interpolation and search for valleys (18 atoms, 8 bands, 317 irreducible k-points): 3 s on 4 vCPUs (AMD EPYC).", "Together these used 2.5 vCPU-hours."]}}